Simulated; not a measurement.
{"formula": "AgZn4Ga2", "space_group": "P1", "property": "plasma frequency and Fermi velocity", "method": {"name": "r²SCAN", "program": "The DFT code and BoltzTraP2 26.3.1", "known_error": "In our tests on 28 metals, its plasma frequencies missed the measured ones by 13% in the median and were mostly too high, most of all in the magnets Fe and FeSn, at 1.7 and 2.6 times the measured."}, "notes": ["BoltzTraP2 interpolated the bands from 10351 irreducible k-points. The sums over the Fermi surface are at 300 K, without spin–orbit coupling. The plasma frequency is Drude's, unscreened. All electrons are taken to have one mean free path λ, which isn't calculated. Correlations that make electrons heavier are left out."], "caution": "The crystal's structure or ground state is in some doubt; see the notes after the results.", "structure": {"cell": {"a": 5.037, "b": 7.333, "c": 7.533, "alpha": 116.27, "beta": 107.52, "gamma": 89.92}, "sites": [["Ag", "1a", 0, 0, 0], ["Ag", "1a", 0.4032, 0.3934, 0.7502], ["Zn", "1a", 0.0879, 0.6721, 0.6658], ["Zn", "1a", 0.1801, 0.3559, 0.364], ["Zn", "1a", 0.295, 0.3872, 0.069], ["Zn", "1a", 0.3996, 0.0451, 0.7925], ["Zn", "1a", 0.5117, 0.799, 0.0434], ["Zn", "1a", 0.4026, 0.0572, 0.3943], ["Zn", "1a", 0.595, 0.6879, 0.6692], ["Zn", "1a", 0.9525, 0.601, 0.9462], ["Ga", "1a", 0.2082, 0.7105, 0.3505], ["Ga", "1a", 0.6573, 0.2095, 0.2235], ["Ga", "1a", 0.7627, 0.8177, 0.4243], ["Ga", "1a", 0.8655, 0.1922, 0.7346]], "relaxed_in": "r²SCAN", "starting_structure": "a calculated one from the Alexandria database"}, "values": {"plasma_frequency_eV": 5.15, "rms_fermi_velocity_1e5_m_per_s": 8.25, "resistivity_times_mean_free_path_1e-16_ohm_m2": 16.3, "lowest_plasma_frequency_eV": 4.29, "highest_plasma_frequency_eV": 6.19, "resistivity_times_mean_free_path_along_best_axis_1e-16_ohm_m2": 12.0, "resistivity_times_mean_free_path_along_worst_axis_1e-16_ohm_m2": 21.5}, "ground_state": {"method": "r²SCAN", "program": "dft", "energy_above_hull_meV_per_atom": 102, "magnetic_order": "none"}, "notes_on_the_results": {"notes": ["The plasma frequency is 6.19 eV at 7° from the normal to the ab plane, 4.79 along a and 4.29 at 7° from b, with a root mean square of 5.15. On their own k-mesh, these sums have 0.25 states per eV and atom at the Fermi level.", "The resistivity times λ is 12.0 × 10⁻¹⁶ Ω m² at 6° from the normal to the ab plane, 18.6 at 3° from a and 21.5 at 5° from b, with a harmonic mean of 16.3.", "The remaining notes are on the crystal's structure and ground state.", "The crystal's relaxation moved far from the starting structure."]}, "run_times": {"this_property": ["r²SCAN single point with band energies, 17 runs (14 atoms, 200 k-points): from 43 s (bands at 320 k-points) to 3.7 min (bands at 1,478 k-points) on 16 vCPUs, summing to 31 min.", "BoltzTraP2, band interpolation and Boltzmann transport, 3 runs (14 atoms, 6 bands): from 6 s (164 irreducible k-points) to 23 s (1,262 irreducible k-points) on 4 vCPUs (Intel Xeon), summing to 43 s.", "BoltzTraP2, band interpolation and Boltzmann transport, 2 runs (14 atoms, 6 bands): 29 s (3,538 irreducible k-points) and 3.6 min (10,351 irreducible k-points) on 32 vCPUs (AMD EPYC).", "Together these used 11 vCPU-hours."]}}